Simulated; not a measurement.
{"formula": "Nb2Ir2InSb", "space_group": "I-42d", "property": "surface energy and band edges", "of": {"face": "(1 0 1)", "termination": "half a plane of Ir, with NbSb at 0.70 Å beneath it as cut"}, "method": {"name": "r²SCAN on a slab, with HSE06 for the band edges that are marked so", "program": "dft", "known_error": "In our tests on ten faces, ionisation energies were on average 0.4 eV off in HSE06 and 0.8 in r²SCAN, and up to 1.1 and 1.7 too low (MgO), and seven faces' affinities 0.3 and 0.4 eV off on average, and up to 0.9 and 1.2; the surface energy is untested."}, "notes": ["The band edges given are the crystal's own.", "The surface stress is rough: in our test on one face of a metal, it went from 0.8 to 1.9 N/m with the mesh and the thickness.", "The cut leaves half of one plane on each side, and a face that ends in a whole plane can have very different values.", "The cut breaks 9.3 Nb–Ir (2.68 to 2.69 Å), 9.3 Nb–Sb (3.10 to 3.15 Å), 7.0 Ir–Sb (2.65 Å), 4.7 Nb–In (3.10 Å) and 2.3 Ir–In (2.72 Å) bonds per nm², for the two new faces together.", "The slab is bare and stoichiometric. A learned potential (PET-OMat) chose its cut and starting positions, from which r²SCAN relaxed it, with its middle held. A reconstruction may have been missed.", "The values leave out spin–orbit coupling.", "The remaining notes are on the crystal's structure and ground state.", "In an intermetallic compound, boride, carbide or silicide of a transition metal, the gap in r²SCAN can be too wide as well as too narrow."], "caution": "Some of these results are doubtful; see the notes after them.", "structure": {"cell": {"a": 6.198, "c": 12.418}, "sites": [["Nb", "8c", 0, 0, 0.2465], ["Ir", "8d", 0.2589, 0.25, 0.125], ["In", "4a", 0, 0, 0], ["Sb", "4b", 0, 0, 0.5]], "relaxed_in": "r²SCAN", "starting_structure": "a calculated one from the Open Quantum Materials Database", "slab": {"atoms": 72, "thickness_A": 16.6, "surface_cell": {"a": 6.2, "b": 13.88, "gamma": 90.0}}}, "values": {"surface_energy_J_per_m2": 2.29, "ionisation_energy_eV": 4.37, "electron_affinity_eV": 3.83, "ionisation_energy_hse06_eV": 4.51, "electron_affinity_hse06_eV": 3.54, "work_function_eV": 4.21, "gap_at_face_eV": 0.0, "tensile_surface_stress_averaged_over_directions_N_per_m": 2.2, "outer_atoms_move_out_from_slab_middle_A": {"Ir": -0.22}}, "ground_state": {"method": "r²SCAN", "program": "dft", "energy_above_hull_meV_per_atom": 0, "magnetic_order": "none"}, "notes_on_the_results": {"notes": ["The face has states of its own at the Fermi level. Moments or a larger reconstruction could open a gap and lower the energy.", "The band edges in HSE06 rest on its gap for the crystal, of 0.97 eV. In our tests on eight semiconductors of Ru or Ir, HSE06's gaps were 0.3 eV wider than measured on average, and r²SCAN's were the nearer in six.", "HSE06 was run on a mesh that is coarse for a slab with no gap, so its band edges are less sure.", "Another cut of this face gives 2.29 J/m², as the mean of its two sides."]}, "run_times": {"this_property": ["The learned potential PET-OMat, first guess at the structure, which DFT may not use (12 atoms): 10 s on 4 vCPUs (AMD EPYC).", "The learned potential PET-OMat, screening and relaxations of candidate slabs, 4 runs (at most 128 atoms): from 36 s (1 face) to 6.5 min (12 faces) on 16 vCPUs, summing to 8.9 min.", "r²SCAN single point, 25 runs: from 13 s (24 atoms, 12 k-points, cell with vacuum) to 3.4 min (60 atoms, 64 k-points, cell with vacuum) on 16 vCPUs (AMD EPYC), summing to 34 min.", "r²SCAN single point, 5 runs: from 27 s (12 atoms, 128 k-points) to 68 s (12 atoms, 160 k-points) on 4 vCPUs (AMD EPYC), summing to 3.7 min.", "r²SCAN relaxation in a fixed cell, 15 runs (cell with vacuum): from 29 s (24 atoms, 16 k-points, 5 steps) to 3.2 min (72 atoms, 18 k-points, 6 steps) on 16 vCPUs, summing to 20 min.", "HSE06 single point with band energies (12 atoms, 75 k-points, bands at 4 k-points): 1.8 min on 16 vCPUs (AMD EPYC).", "r²SCAN single point with band energies (12 atoms, 75 k-points, bands at 1 k-point): 15 s on 4 vCPUs (AMD EPYC).", "r²SCAN single point with band energies (72 atoms, 36 k-points, bands at 14 k-points, cell with vacuum): 4.8 min on 16 vCPUs (AMD EPYC).", "HSE06 single point, 5 runs (cell with vacuum): from 2.0 min (24 atoms, 16 k-points) to 8.5 min (48 atoms, 8 k-points) on 16 vCPUs (AMD EPYC), summing to 18 min.", "Together these used 24 vCPU-hours.", "These runs were for 6 cuts of its faces together."]}}